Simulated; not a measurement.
{"formula": "LuNiH4", "space_group": "Cmcm", "property": "Bader charges", "method": {"name": "r²SCAN, with Bader's analysis of the density", "program": "our DFT code", "known_error": "In our tests on over 100 crystals, our DFT code's and VASP's mean charges of an element differed by 0.01 e in the median, and by about 0.3 e at most, in perchlorates, where our DFT code's match a calculation with all the electrons."}, "notes": ["Sites are numbered by element in the order of the structure's list, and are given only where an element's atoms differ by 0.05 e or more.", "A Bader charge is not an oxidation state: in a salt it's usually smaller, and in an alloy it also counts how the atoms share the space.", "Our own script averages the atoms' charges, and gives any maximum of the density on a bond between two like atoms of a non-metal or metalloid to those atoms.", "Electrons between the atoms, as in an electride, count as an atom's unless the density has a maximum there."], "structure": {"cell": {"a": 3.527, "b": 11.294, "c": 4.615}, "sites": [["Lu", "4c", 0, 0.3658, 0.25], ["Ni", "4c", 0, 0.0961, 0.25], ["H", "4a", 0, 0, 0], ["H", "4c", 0, 0.5855, 0.25], ["H", "8f", 0, 0.1935, 0.506]], "relaxed_in": "r²SCAN", "starting_structure": "a calculated one from the Alexandria database"}, "values": {"mean_charges_e": {"Lu": 1.87, "Ni": 0.04, "H": -0.48}, "charges_of_unlike_sites_e": {"H1": -0.37, "H2": -0.45, "H3": -0.54}, "mean_basin_volumes_Å3": {"Lu": 13.1, "Ni": 11.4, "H": 5.4}}, "ground_state": {"method": "r²SCAN", "program": "our DFT code", "energy_above_hull_meV_per_atom": 0, "magnetic_order": "none"}, "notes_on_the_results": {"notes": ["The remaining notes are on the crystal's structure and ground state.", "The crystal's relaxation began in space group P2_1/m with 12 atoms in the primitive cell, and ended within 0.03 Å of the higher symmetry of space group Cmcm."]}, "run_times": {"this_property": ["Our DFT code, r²SCAN single point with Bader charges (12 atoms, 980 k-points): 18 s on 16 vCPUs (Intel Xeon)."]}}